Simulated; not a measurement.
{"formula": "Mg6Sn2Ge", "space_group": "Immm", "property": "Mössbauer parameters", "of": {"nucleus": "119Sn"}, "method": {"name": "r²SCAN", "program": "dft", "known_error": "In our tests its isomer shifts missed 27 measured ones by 0.12 mm/s on average, and its splittings were typically a quarter off, and too large for tin(II)."}, "notes": ["The parameters are for atoms at rest. Velocities are for the γ ray of 23.87 keV. The splitting has the sign of eQVzz, for the excited level's tabulated quadrupole moment Q of −132 mb (Stone, IAEA, INDC(NDS)-0833, 2021).", "The isomer shift is against CaSnO₃ or SnO₂, from the density at the nucleus by a straight line that is fitted to the measured shifts of 27 sites. How well it ranks similar crystals hasn't been tested.", "Spin–orbit coupling is left out, which can move the gradients at and beside Sn. In our tests it moved some heavy elements' by next to nothing, and Bi's in Bi₂Se₃ by over half.", "The remaining notes are on the crystal's structure and ground state.", "With spin–orbit coupling a gap in r²SCAN is usually too narrow, so it needn't be nearer the real one than the gap without."], "caution": "The crystal's structure or ground state is in some doubt; see the notes after the results.", "values": {"sites": {"Sn": {"isomer_shift_mm_per_s": 1.71, "quadrupole_splitting_mm_per_s": 0.14, "Vzz_1e21_V_per_m2": -1.69, "asymmetry": 0.16, "Vzz_axis": "along a"}}}, "structure": {"cell": {"a": 4.691, "b": 6.639, "c": 14.049}, "sites": [["Mg", "4g", 0, 0.2618, 0], ["Mg", "8l", 0, 0.2435, 0.3393], ["Sn", "4i", 0, 0, 0.1662], ["Ge", "2c", 0.5, 0.5, 0]], "relaxed_in": "r²SCAN", "starting_structure": "a calculated one from the Alexandria database"}, "ground_state": {"method": "r²SCAN", "program": "dft", "energy_above_hull_meV_per_atom": 9, "magnetic_order": "none"}, "notes_on_the_results": {"notes": ["By Löwdin's projections, Sn's valence shell holds 1.69 s and 4.71 p electrons, of which the p orbital along the axis of Vzz holds 1.58 electrons, and the two across it 1.57 each on average. These counts move charge from anions to cations, so they compare only between sites with like neighbours, and to about 0.03 electron. In our tests an imbalance of under 0.2 electron followed the gradient poorly. In a few test crystals an s electron was worth about +3.6 mm/s of shift, and a p electron −0.4.", "The remaining notes are on the crystal's structure and ground state.", "In r²SCAN, a gap as narrow as this crystal's is often half the real one, or less."]}, "run_times": {"this_property": ["r²SCAN single point with electric field gradients (9 atoms, 200 k-points): 11 s on 4 vCPUs (AMD EPYC).", "r²SCAN single point (9 atoms, 200 k-points): 14 s on 4 vCPUs (AMD EPYC).", "Together these used 1.7 vCPU-minutes."]}}